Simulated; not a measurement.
{"formula": "MgMnPt2", "space_group": "P4/mmm", "property": "relaxed structure and formation energy", "method": {"name": "r²SCAN", "program": "our DFT code", "known_error": "On magnetic metals in our tests, it missed measured formation enthalpies by 0.08 eV per atom and volumes by 2% on average. Its competing phases and elements may have used any of our builds. Put on one zero, their energies agreed within 0.13 meV per atom in nine of ten, but about one magnetic run in fifty ended in another state."}, "notes": ["A learned potential took the relaxation's first steps, and DFT finished it. No distortion of lower symmetry was looked for, except any that an order of spins or orbitals brings, so the crystal may be unstable against one.", "The values with spin–orbit coupling rest on a further run, with no atom moved and the spins started along c. All the others leave it out. In our tests on six compounds, our DFT code and VASP differed by 0.01 eV per atom on average in the coupling's effect on the formation energy.", "The hull is built from a list of measured and predicted phases of these elements, in the same method. Most of those were relaxed by a learned potential and then loosely by DFT, which in a few left the potential's cell as it was.", "In our tests the cohesive energies of 22 transition metals missed by 0.4 eV per atom on average, and a compound carries its elements' errors in proportion.", "The states at the Fermi level are averaged over about 0.1 eV.", "The formation energy is relative to hcp Mg, antiferromagnetic δ-Mn (lower in r²SCAN than its usual form) and fcc Pt.", "r²SCAN can give a metal moments that are too large, or that the real one lacks, and can choose the wrong order."], "values": {"formation_energy_eV_per_atom": -0.812, "energy_above_hull_meV_per_atom": 24, "cohesive_energy_eV_per_atom": 4.89, "band_gap_eV": 0.0, "states_at_fermi_level_per_eV_per_atom": 0.26, "unenhanced_sommerfeld_coefficient_mJ_per_K2_per_mol_of_atoms": 0.6, "density_g_per_cm3": 12.87, "volume_Å3_per_atom": 15.14, "magnetic_order": "antiferromagnetic", "kind_of_order_is_decided_in_this_method": true, "net_moment_μB_per_formula_unit": 0.0, "formation_energy_with_spin_orbit_eV_per_atom": -0.781, "band_gap_with_spin_orbit_eV": 0.0, "states_at_fermi_level_with_spin_orbit_per_eV_per_atom": 0.26, "dimensions_of_bonding": 3, "is_polar": false, "nearest_neighbours_Å": {"Mg–Pt": 2.72, "Mn–Pt": 2.72}, "neighbours": {"Mg": "8 Pt at 2.72 Å and 4 Mn at 2.92 Å [cuboctahedron]", "Mn": "8 Pt at 2.72 Å and 4 Mg at 2.92 Å [cuboctahedron]", "Pt": "4 Mg at 2.72 Å, 4 Mn at 2.72 Å and 4 Pt at 2.92 Å [cuboctahedron]"}, "shortest_distances_of_other_pairs_Å": {"Mg–Mg": 3.54, "Mn–Mn": 3.54}, "lowest_mixture_of_other_formulas": [{"formula": "MgPt", "space_group": "P4/mmm", "share_of_atoms": 0.5, "formation_energy_eV_per_atom": -0.912, "structure_is_by_analogy": true}, {"formula": "MnPt", "space_group": "P4/mmm", "share_of_atoms": 0.5, "formation_energy_eV_per_atom": -0.76, "structure_is_from": "the Materials Project"}], "energy_above_that_mixture_meV_per_atom": 24}, "structure": {"cell": {"a": 4.134, "c": 3.542}, "sites": [["Mg", "1a", 0, 0, 0], ["Mn", "1c", 0.5, 0.5, 0], ["Pt", "2e", 0, 0.5, 0.5]], "relaxed_in": "r²SCAN", "before_relaxation": {"source": "a calculated one from the Alexandria database", "space_group": "P4/mmm", "cell": {"a": 4.168, "c": 3.553}, "sites": [["Mg", "1a", 0, 0, 0], ["Mn", "1c", 0.5, 0.5, 0], ["Pt", "2e", 0, 0.5, 0.5]]}}, "notes_on_the_results": {"notes": ["Another structure of this formula, one from the Materials Project in space group Fm-3m, lies 51 meV per atom above the crystal.", "Its electrons could fill whole bands, but these overlap the next by at least 1.66 eV."]}, "run_times": {"relaxation_and_ground_state": ["The learned potential PET-OMat, first guess at the structure, which DFT may not use (4 atoms): 9 s on 4 vCPUs (AMD EPYC).", "Our DFT code, r²SCAN single point, 13 runs (spin-polarised): from 6 s (4 atoms, 144 k-points) to 21 s (16 atoms, 144 k-points, light settings) on 4 vCPUs, summing to 2.5 min.", "Our DFT code, r²SCAN single point (16 atoms, 144 k-points, spin-polarised, light settings): 10 s on 16 vCPUs (AMD EPYC).", "Our DFT code, r²SCAN relaxation (4 atoms, 600 k-points, spin-polarised, 4 steps): 15 s on 4 vCPUs (AMD EPYC).", "Our DFT code, r²SCAN relaxation, 3 runs (spin-polarised): from 10 s (8 atoms, 300 k-points, 5 steps) to 16 s (4 atoms, 3,328 k-points, 6 steps) on 16 vCPUs (AMD EPYC), summing to 38 s.", "Our DFT code, r²SCAN single point with band energies (8 atoms, 700 k-points, bands at 188 k-points, spin-polarised): 11 s on 16 vCPUs (AMD EPYC).", "Our DFT code, r²SCAN single point with density of states (8 atoms, 200 k-points, 1,600-point k-mesh for the density of states, spin-polarised): 9 s on 16 vCPUs (AMD EPYC).", "Our DFT code, r²SCAN+SOC single point with density of states (8 atoms, 200 k-points, 1,600-point k-mesh for the density of states): 15 s on 16 vCPUs (AMD EPYC).", "Together these used 34 vCPU-minutes."]}}